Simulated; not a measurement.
{"formula": "TiP2O6F2", "space_group": "P-3", "property": "phonon spectrum", "method": {"name": "harmonic phonons by finite displacements in r²SCAN+rVV10", "program": "The DFT code for the forces and phonopy 4.13 for the interpolation, with our own scripts for the force constants and sums", "known_error": "In our tests of r²SCAN on insulators without moments, the highest optical frequency at Γ, without any longitudinal shift, was typically 1.3% from the measured one (91 crystals) and the entropy at 298 K 1.2% (62), with nine in ten within about 6 and 4%, but one soft polar mode was 30% too low."}, "notes": ["The force constants are from frozen waves at 4 distinct wavevectors, on a superlattice that is at least 10 Å across.", "The LO–TO splitting is from Born charges and ε∞ found by perturbation theory with r²SCAN.", "The optical frequencies at Γ are without the shift of the longitudinal modes.", "The sums over the modes are given whether or not the crystal survives to each temperature, and leave out anharmonicity and thermal expansion.", "An instability between the calculated wavevectors could be missed, as could a weak one to a uniform strain.", "The Debye temperature is that of a Debye spectrum with the same mean frequency, and can lie far from the usual one, which rests on the sound waves.", "The dispersion's lines are in the reciprocal axes of the conventional cell, and run from Γ up to the wave that doubles the primitive cell. A point with * is interpolated, which is least sure for the lowest branches, and can make a real mode imaginary. At ζ = 0 the longitudinal modes have their shift for that direction.", "The remaining notes are on the crystal's structure and ground state.", "In a wide-gap oxide of Ti, V, Nb, Ta, Mo or W, the gap in r²SCAN+rVV10 is typically 0 to 15% below the measured edge of absorption, by our tests."], "caution": "Some of these results are doubtful; see the notes after them.", "structure": {"cell": {"a": 5.057, "c": 6.332}, "sites": [["Ti", "1a", 0, 0, 0], ["P", "2d", "1/3", "2/3", 0.2405], ["O", "6g", 0.0914, 0.3479, 0.1763], ["F", "2d", "1/3", "2/3", 0.4841]], "relaxed_in": "r²SCAN+rVV10", "starting_structure": "a calculated one from the Open Quantum Materials Database"}, "values": {"has_imaginary_modes": false, "highest_frequency_cm-1": 1276, "optical_frequencies_at_gamma_cm-1": [90, 90, 171, 171, 173, 211, 211, 224, 282, 282, 318, 370, 370, 415, 415, 429, 481, 516, 580, 580, 608, 608, 903, 921, 1061, 1061, 1065, 1070, 1070, 1142], "highest_longitudinal_frequency_at_gamma_cm-1": 1259, "frequencies_at_zone_boundary_cm-1": {"A": [47, 47, 56, 90, 90, 178, 186, 186, 189, 189, 224, 285, 285, 308, 368, 368, 416, 416, 438, 519, 552, 579, 579, 608, 608, 916, 942, 1061, 1061, 1069, 1069, 1135, 1152], "L": [60, 95, 99, 146, 155, 167, 177, 204, 217, 227, 256, 257, 273, 309, 373, 378, 400, 403, 456, 492, 498, 584, 598, 615, 623, 910, 916, 1064, 1072, 1072, 1080, 1088, 1265], "M": [63, 107, 107, 149, 152, 160, 178, 203, 221, 225, 255, 256, 276, 305, 370, 375, 403, 403, 467, 488, 498, 582, 602, 619, 624, 902, 916, 1063, 1071, 1072, 1077, 1098, 1276]}, "dispersion_cm-1": {"(ζ, 0, 0)": {"ζ = 0": [0, 0, 0, 90, 90, 171, 173, 174, 211, 211, 224, 282, 318, 345, 370, 415, 415, 429, 460, 481, 516, 580, 580, 608, 628, 903, 921, 1061, 1065, 1070, 1070, 1142, 1259], "ζ = 1/4*": [42, 75, 99, 122, 127, 152, 175, 195, 212, 215, 239, 281, 285, 361, 370, 372, 405, 417, 457, 480, 508, 576, 591, 617, 633, 901, 920, 1060, 1062, 1073, 1080, 1118, 1271], "ζ = 1/2": [63, 107, 107, 149, 152, 160, 178, 203, 221, 225, 255, 256, 276, 305, 370, 375, 403, 403, 467, 488, 498, 582, 602, 619, 624, 902, 916, 1063, 1071, 1072, 1077, 1098, 1276]}, "(ζ, ζ, 0)": {"ζ = 0": [0, 0, 0, 90, 90, 171, 173, 174, 211, 211, 224, 282, 318, 345, 370, 415, 415, 429, 460, 481, 516, 580, 580, 608, 628, 903, 921, 1061, 1065, 1070, 1070, 1142, 1259], "ζ = 1/3*": [64, 136, 136, 158, 158, 166, 188, 188, 211, 229, 245, 245, 258, 376, 380, 380, 387, 387, 418, 490, 490, 594, 610, 619, 619, 907, 907, 1062, 1062, 1065, 1102, 1102, 1264], "ζ = 1/2": [63, 107, 107, 149, 152, 160, 178, 203, 221, 225, 255, 256, 276, 305, 370, 375, 403, 403, 467, 488, 498, 582, 602, 619, 624, 902, 916, 1063, 1071, 1072, 1077, 1098, 1276]}, "(0, 0, ζ)": {"ζ = 0": [0, 0, 0, 90, 90, 171, 171, 173, 211, 211, 225, 282, 282, 318, 370, 370, 415, 415, 436, 516, 554, 580, 580, 608, 608, 921, 935, 1061, 1061, 1070, 1070, 1142, 1148], "ζ = 1/4*": [32, 32, 39, 91, 91, 175, 175, 175, 203, 203, 224, 284, 284, 313, 369, 369, 416, 416, 437, 518, 553, 579, 579, 608, 608, 918, 939, 1061, 1061, 1069, 1069, 1138, 1150], "ζ = 1/2": [47, 47, 56, 90, 90, 178, 186, 186, 189, 189, 224, 285, 285, 308, 368, 368, 416, 416, 438, 519, 552, 579, 579, 608, 608, 916, 942, 1061, 1061, 1069, 1069, 1135, 1152]}}, "density_of_states": {"bin_width_cm-1": 100, "percent_of_modes": [6, 18, 16, 11, 11, 7, 7, 0, 0, 6, 13, 2, 3]}, "mean_frequency_cm-1": 500, "mean_frequency_by_element_cm-1": {"Ti": 328, "P": 651, "O": 520, "F": 376}, "debye_temperature_of_the_mean_frequency_K": 959, "widest_gap_cm-1": 261, "branch_groups": [{"branches": 19, "range_cm-1": [0, 468], "kinetic_energy_percent": {"O": 54, "F": 22, "Ti": 13, "P": 11}}, {"branches": 2, "range_cm-1": [478, 554], "kinetic_energy_percent": {"O": 66, "P": 17, "F": 15}}, {"branches": 4, "range_cm-1": [569, 640], "kinetic_energy_percent": {"O": 55, "P": 28}}, {"branches": 2, "range_cm-1": [901, 942], "kinetic_energy_percent": {"F": 56, "P": 35}}, {"branches": 6, "range_cm-1": [1052, 1276], "kinetic_energy_percent": {"O": 69, "P": 30}}], "zero_point_energy_meV_per_atom": 93.0, "vibrational_free_energy_meV_per_atom": {"50 K": 93, "100 K": 91, "200 K": 84, "298 K": 70, "600 K": -4, "1000 K": -152}, "vibrational_entropy_J_per_K_mol_atoms": {"50 K": 1.2, "100 K": 4.2, "200 K": 10.7, "298 K": 16.4, "600 K": 29.7, "1000 K": 41.2}, "isochoric_heat_capacity_J_per_K_mol_atoms": {"50 K": 2.5, "100 K": 6.6, "200 K": 12.5, "298 K": 16.1, "600 K": 21.4, "1000 K": 23.5}, "isochoric_specific_heat_at_298_K_J_per_g_K": 0.727, "mean_on_site_force_constant_N_per_m": {"Ti": 398, "P": 1043, "O": 375, "F": 254}, "rms_displacement_along_one_axis_at_298_K_Å": {"Ti": 0.09, "P": 0.086, "O": 0.111, "F": 0.129}, "rms_displacement_along_one_axis_at_0_K_Å": {"Ti": 0.042, "P": 0.042, "O": 0.061, "F": 0.066}, "rms_displacement_by_axis_at_298_K_Å": {"Ti": {"c": 0.12, "perpendicular to c": 0.07}, "P": {"c": 0.102, "perpendicular to c": 0.077}, "O": {"c": 0.139, "perpendicular to c": 0.095}, "F": {"c": 0.105, "perpendicular to c": 0.139}}}, "ground_state": {"method": "r²SCAN+rVV10", "program": "dft", "energy_above_hull_meV_per_atom": 0, "magnetic_order": "none"}, "notes_on_the_results": {"notes": ["The zone's boundary is listed only where a wave doubles the cell. The softest mode there has 43% of its kinetic energy on O, 26% on P and 22% on Ti, and moves the atoms mostly perpendicular to c.", "The displacements are rough, since they rest on long waves that slide layers, chains or molecules past one another.", "The remaining notes are on the crystal's structure and ground state.", "The crystal's relaxation moved far from the starting structure."]}, "run_times": {"this_property": ["r²SCAN+rVV10 single point, 13 runs (11 atoms, 96 k-points): 12 to 34 s each on 4 vCPUs, summing to 3.8 min.", "r²SCAN+rVV10 single point, 42 runs (22 atoms, 48 k-points): 7 to 22 s each on 16 vCPUs, summing to 7.8 min.", "r²SCAN DFPT permittivity and Born charges with their ground state (11 atoms, 81 k-points, further k-points of its own for the field's response): 8 s on 16 vCPUs (Intel Xeon).", "phonopy, phonon spectrum and thermal properties from given force constants (11 atoms): 5 s on 4 vCPUs (AMD EPYC).", "phonopy, phonon density of states from given force constants (11 atoms): 3 s on 4 vCPUs (AMD EPYC).", "phonopy, phonon dispersion from given force constants (11 atoms): 2 s on 4 vCPUs (AMD EPYC).", "Together these used 2.4 vCPU-hours."]}}